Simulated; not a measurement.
{"what": "The least recoil energy that knocks Br off a surface, as in sputtering and in the ion step of plasma atomic layer etching", "surface": "bare Si(100), with buckled dimers (p(2×2)), then modified (added HBr: 6 in the cell, or 5.1 per nm²)", "kick": "It's given to the Br atom, along the outward normal.", "series": "Other records change the material, its ending, the modifier, its coverage, the kicked atoms or the angle.", "method": "Born–Oppenheimer molecular dynamics in plane-wave PAW DFT, with r²SCAN in VASP, a cutoff of 400 eV and no dipole correction. It has a shifted 2×2 mesh, Gaussian smearing of 0.08 eV, whose free energy it follows, and the PAW files Br, H and Si.", "search": "The kicked atoms are given one common velocity, and the rest start still, at 0 K. Velocity Verlet moves them on VASP's forces, with no thermostat and a time step that keeps each move under about 0.1 Å. As bonds stretch, the electrons are solved again from spin-polarised starts, and a lower state is taken. A trial near the threshold then goes back to about where that state became the lower. The energy that it still gains is added to the outward motion of the kicked atoms and their ligands. A trial ends once the leading atom has turned back, or has come clear, with whatever it carries, by 2.5 Å more than the covalent radii's sum and at least 4 Å, or by 0.8 Å less once it's over the whole slab and pulled by under 0.2 eV/Å. One that does neither in 1.6 ps or 700 steps, or that nears the slab's next image, counts as not leaving. One that is clear counts as leaving if it has energy to spare. That is its kinetic energy along the normal, less the binding that remains and the numerical drift of the total energy, of which a hot molecule, or one with atoms that weren't kicked, is charged only its rise's share. The binding comes from the slab and the fragment calculated apart, each neutral and as it stands. Kicks are tried until one that takes it off and one that doesn't lie within 6%. That assumes that a stronger kick never does less, which can fail where the atom runs into others or can take them with it. Where that seemed likely, a weaker kick was tried too.", "limits": "This is one site and one direction, and counts only the first flight. What leaves is taken to be neutral, and the electrons stay in their lowest state that was found. Their total spin is free to change, which a real flight may be too quick for, and would then cost more. There are no vibrations, which would spread the threshold, and no spin–orbit coupling, which would lower it for a heavy open-shell atom. It isn't the ion energy at which sputtering begins, since an ion passes on only part of its energy, and that has to be turned outwards.", "check_against_measurements": "Three thresholds in r²SCAN were checked against electron-beam damage. A threshold's largest part is the energy to free an atom, which was checked by 24 elements' cohesive energies, without zero-point or spin–orbit terms. In r²SCAN those are a mean of 0.36 eV (6%) off, and the differences between elements 0.51 eV (25%), of which 94% have the right sign. The three thresholds meet the marks that were set beforehand, but those differences miss theirs, of 20%, so a comparison between elemental solids is rough. Its bonds to other elements weren't checked.", "slab": "Br₆H₂₂Si₅₆, over 118 Å². The slab was cut from the bulk crystal, with 7 atomic layers and an H-capped back. The lowest 2 layers and their H are held. Of the surface before its modification: The p(2×2) buckling stands in for the real face's closely related c(4×2). The modified layer is the lowest, in r²SCAN+rVV10 in our DFT code, of those that learned potentials proposed after 12,170 trial structures. A plasma leaves a layer that is less ordered, and often thicker. Its lattice is r²SCAN+rVV10's, from our DFT code. Its free atoms were relaxed in r²SCAN in VASP, to a largest force of 0.02 eV/Å.", "threshold_in_r²SCAN": {"eV": 4.94, "between_eV": [4.798, 5.062], "found": "where the spare energy vanishes, by interpolation", "the_Br_leaves_just_above_it_as": "Br", "ratio_to_the_frozen_removal_energy": 1.34}, "the_kicked_atoms": {"about": "In r²SCAN, before the kick. Bonds are judged by distance, up to 1.25 times the covalent radii's sum, but none is counted between a compound's cations, and only one for an H on a non-metal. Bader's charges scatter by about 0.1 e between like atoms, and divide a bond between the host's own atoms unreliably.", "kicked_mass_Da": 79.9, "depth_of_the_Br_under_the_highest_atom_Å": 0.0, "bonds_to_the_rest_Å": {"Br–Si": [2.23]}, "Bader_charges_e": {"the_kicked_Br": -0.66, "mean_of_the_atoms_that_hold_it": {"Si": 1.24}}, "the_slab's_gap_on_these_k_points_eV": 1.68}, "frozen_removal_energy": {"about": "The energy to take the kicked atoms far away with every atom frozen, theirs and the slab's, as single points on the r²SCAN structure. The slab and the free atoms are each neutral, and each the lowest that a few starting spins led to. The other methods start from r²SCAN's electronic states, and only rVV10 has long-range dispersion. Nothing relaxes, so it's more than a desorption energy.", "eV": {"r²SCAN": 3.69, "r²SCAN+rVV10": 3.83, "PBEsol": 3.9, "RPBE": 3.31, "HSE06": 3.62}, "the_methods": "agree that it costs energy", "spread_eV": 0.59, "spread_%_of_r²SCAN's": 16.1, "moments_in_r²SCAN_μB": {"free Br": 1, "the slab that is left": 1.0}}, "trials_in_r²SCAN": [{"kick_eV": 4.798, "outcome": "Br comes clear, but would fall back", "after_fs": 150, "steps_calculated": 73, "highest_rise_Å": 2.72, "kinetic_energy_along_the_normal_eV": 0.32, "binding_that_remains_eV": 0.5, "spare_eV": -0.21, "gained_by_changes_of_spin_state_eV": 0.04, "drift_of_the_total_energy_%_of_the_kick": 0.6}, {"kick_eV": 5.062, "outcome": "Br leaves", "after_fs": 133, "steps_calculated": 65, "highest_rise_Å": 2.77, "kinetic_energy_along_the_normal_eV": 0.65, "binding_that_remains_eV": 0.45, "spare_eV": 0.19, "gained_by_changes_of_spin_state_eV": 0.03, "drift_of_the_total_energy_%_of_the_kick": 0.3}, {"kick_eV": 5.46, "outcome": "Br leaves", "after_fs": 115, "steps_calculated": 53, "highest_rise_Å": 2.77, "kinetic_energy_along_the_normal_eV": 1.15, "binding_that_remains_eV": 0.41, "spare_eV": 0.71, "gained_by_changes_of_spin_state_eV": 0.08, "drift_of_the_total_energy_%_of_the_kick": 0.7}], "the_slowest_flight_that_left": {"about": "In r²SCAN, after the kick of 5.062 eV. The rise, the kinetic energy and the pull are along the normal, for the centre of mass of the kicked atoms with any ligands that hung on them, less any that have broken away. Their moment is that within the PAW spheres, which hold only part of it.", "columns": ["fs", "rise_Å", "kinetic_energy_eV", "the_cell's_potential_energy_eV", "pull_back_eV_per_Å", "moment_μB"], "rows": [[16.19, 0.54, 4.14, 0.83, 2.37, 0.0], [33.79, 1.06, 2.95, 1.76, 2.2, 0.0], [53.59, 1.54, 1.97, 2.63, 1.92, 0.0], [79.99, 2.04, 1.1, 3.58, 1.45, 0.0], [112.99, 2.52, 0.73, 4.08, 0.42, 0.41]], "hardest_pull_eV_per_Å": 2.38, "at_a_rise_of_Å": 0.61, "as_Br_comes_clear": {"angle_from_the_normal_deg": 5, "kinetic_energy_of_its_sideways_motion_eV": 0.0, "kinetic_energy_of_the_slab_eV": 0.45, "largest_move_of_an_atom_of_the_slab_Å": 1.93}}, "least_energy_of_a_particle_that_could_give_the_kick": {"about": "By the kinematics of one elastic head-on collision, from the r²SCAN threshold. They hold only for one direct hit from behind the atom, as by an electron that has crossed a thin foil, and aren't thresholds for a plasma's ions.", "an_ion_eV": {"He": 27.2, "Ne": 7.67, "Ar": 5.56, "Kr": 4.94, "Xe": 5.25}, "an_electron_keV": 156.0}, "tests_of_the_method": {"The frozen removal energy in r²SCAN on a Γ-centred 3×3 mesh": {"eV": 3.69, "difference_eV": 0.0, "difference_%": 0.0}}, "structure": {"about": "In Å, with atoms counted from 0.", "cell": [[10.872, 0.0, 0.0], [0.0, 10.872, 0.0], [0.0, 0.0, 25.1]], "symbols": ["Si", "Si", "Si", "Si", "Si", "Si", "Si", "Si", "Si", "Si", "Si", "Si", "Si", "Si", "Si", "Si", "H", "H", "H", "H", "H", "H", "H", "H", "H", "H", "H", "H", "H", "H", "H", "H", "Si", "Si", "Si", "Si", "Si", "Si", "Si", "Si", "Si", "Si", "Si", "Si", "Si", "Si", "Si", "Si", "Si", "Si", "Si", "Si", "Si", "Si", "Si", "Si", "Si", "Si", "Si", "Si", "Si", "Si", "Si", "Si", "Si", "Si", "Si", "Si", "Si", "Si", "Si", "Si", "H", "Br", "H", "Br", "H", "Br", "H", "Br", "H", "H", "Br", "Br"], "positions": [[5.436, 5.436, 2.928], [8.154, 8.154, 2.928], [5.436, 0.0, 2.928], [8.154, 2.718, 2.928], [0.0, 5.436, 2.928], [2.718, 8.154, 2.928], [0.0, 0.0, 2.928], [2.718, 2.718, 2.928], [9.513, 6.795, 4.287], [1.359, 9.513, 4.287], [9.513, 1.359, 4.287], [1.359, 4.077, 4.287], [4.077, 6.795, 4.287], [6.795, 9.513, 4.287], [4.077, 1.359, 4.287], [6.795, 4.077, 4.287], [4.622, 4.638, 2.007], [6.25, 6.233, 2.007], [7.356, 7.339, 2.007], [8.951, 8.968, 2.007], [4.644, 10.056, 2.0], [6.227, 0.815, 2.0], [7.338, 1.927, 2.0], [8.969, 3.509, 2.0], [0.791, 6.251, 2.0], [10.08, 4.62, 2.0], [3.533, 8.945, 2.0], [1.903, 7.362, 2.0], [0.814, 0.798, 2.007], [10.057, 10.074, 2.007], [1.92, 1.904, 2.007], [3.515, 3.532, 2.007], [8.167, 5.431, 5.644], [0.02, 8.145, 5.646], [8.15, 0.016, 5.644], [10.851, 2.727, 5.646], [2.704, 5.441, 5.644], [5.435, 8.164, 5.641], [2.721, 10.856, 5.644], [5.436, 2.709, 5.641], [1.362, 6.79, 7.045], [4.082, 9.507, 7.026], [1.33, 1.336, 6.962], [4.053, 4.061, 6.97], [6.818, 6.812, 6.97], [9.541, 9.537, 6.962], [6.789, 1.365, 7.026], [9.509, 4.082, 7.045], [0.0, 5.436, 8.429], [2.745, 8.138, 8.41], [0.0, 0.001, 8.363], [2.676, 2.678, 8.299], [5.435, 5.437, 8.269], [8.195, 8.195, 8.299], [5.435, 10.872, 8.394], [8.125, 2.734, 8.41], [4.136, 6.733, 9.739], [6.827, 9.484, 9.698], [4.043, 1.389, 9.699], [6.734, 4.139, 9.739], [9.462, 6.84, 9.743], [1.379, 9.538, 9.719], [9.491, 1.335, 9.719], [1.409, 4.033, 9.743], [3.231, 4.922, 10.951], [5.943, 7.676, 10.928], [2.779, -0.027, 11.064], [4.928, 3.196, 10.928], [7.639, 5.951, 10.951], [11.147, 7.908, 10.991], [8.092, 10.899, 11.064], [-0.276, 2.964, 10.991], [12.156, 6.824, 11.094], [0.077, 2.393, 13.115], [7.163, 11.802, 11.787], [5.565, 8.255, 13.055], [3.708, -0.931, 11.786], [2.755, 5.405, 13.077], [1.983, 0.748, 12.044], [8.117, 5.468, 13.077], [8.888, 10.124, 12.043], [-1.284, 4.049, 11.094], [10.793, 8.479, 13.115], [5.307, 13.489, 13.054]], "held_atoms": [0, 1, 2, 3, 4, 5, 6, 7, 8, 9, 10, 11, 12, 13, 14, 15, 16, 17, 18, 19, 20, 21, 22, 23, 24, 25, 26, 27, 28, 29, 30, 31], "kicked_atoms": [82], "direction_of_the_kick": [0, 0, 1], "moves_of_over_0.2_Å_by_the_end_of_the_trial_at_5.062_eV": {"Si 48": [-0.01, 0.13, 0.23], "Si 49": [-0.15, 0.03, 0.28], "Si 50": [0.03, -0.1, 0.21], "Si 53": [0.11, -0.01, 0.18], "Si 60": [0.08, 0.09, 0.31], "Si 61": [-0.1, -0.03, 0.43], "Si 69": [-0.39, 0.33, 0.56], "Si 70": [0.18, -0.17, 0.08], "H 72": [-0.78, 0.72, 1.61], "H 74": [0.46, -0.45, 0.54], "H 78": [0.19, 0.12, 0.18], "H 80": [0.45, -0.45, -0.35], "Br 82": [0.07, -0.14, 2.77]}}, "run_times": ["r²SCAN relaxation in VASP (84 atoms): 275 s on 32 vCPUs (AMD EPYC).", "single point in VASP (r²SCAN), 7 runs (83 to 84 atoms): 67 to 364 s each on 32 vCPUs (AMD EPYC).", "single points of a free atom or molecule in VASP, in several spin states (r²SCAN) (1 atoms): 54 s on 16 vCPUs (AMD EPYC).", "a leg of a r²SCAN trajectory in VASP, 4 runs (84 atoms): 884 to 4,595 s each on 32 vCPUs (AMD EPYC, Intel Xeon).", "single points in VASP (r²SCAN, r²SCAN+rVV10, PBEsol, RPBE), 2 runs (83 to 84 atoms): 146 to 198 s each on 32 vCPUs (Intel Xeon).", "single points of a free atom or molecule in VASP, in several spin states (r²SCAN, r²SCAN+rVV10, PBEsol, RPBE) (1 atoms): 83 s on 16 vCPUs (AMD EPYC).", "r²SCAN single point in VASP, with Bader's charges by critic2 (84 atoms): 91 s on 32 vCPUs (Intel Xeon).", "single points in VASP (r²SCAN, HSE06), 2 runs (83 to 84 atoms): 829 to 1,842 s each on 32 vCPUs (AMD EPYC).", "single points of a free atom or molecule in VASP, in several spin states (r²SCAN, HSE06) (1 atoms): 62 s on 16 vCPUs (Intel Xeon)."]}